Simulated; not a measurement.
{"formula": "VAl3", "space_group": "I4/mmm", "property": "relaxed structure and ground state", "method": {"name": "vdW-DF-cx", "program": "VASP 6.6.1", "in_general": "The crystal is relaxed with density functional theory in VASP, a plane-wave PAW code, using vdW-DF-cx, a nonlocal van der Waals functional, with spin. DFT starts from a learned potential's guess (PET-MAD or PET-OMat) where that lies near the starting structure, and from the starting structure too where the guess goes far. A few collinear magnetic orders are tried wherever a moment survives, and the relaxation keeps the starting symmetry unless such an order lowers it. All this is at 0 K, for perfectly ordered crystals, without zero-point energy, spin–orbit coupling or a Hubbard U. VASP gives the energies, forces and stresses, and our own optimiser moves the atoms and the cell, with the stress corrected for the finite cutoff."}, "structure": {"cell": {"a": 3.751, "c": 8.269}, "sites": [["V", "2a", 0, 0, 0], ["Al", "2b", 0, 0, 0.5], ["Al", "4d", 0, 0.5, 0.25]], "relaxed_in": "vdW-DF-cx", "starting_structure": "a calculated one from the Materials Project", "before_relaxation": {"space_group": "I4/mmm", "cell": {"a": 3.741, "c": 8.238}, "sites": [["V", "2a", 0, 0, 0], ["Al", "2b", 0, 0, 0.5], ["Al", "4d", 0, 0.5, 0.25]]}}, "values": {"volume_Å3_per_atom": 14.54, "density_g_per_cm3": 3.77, "formation_energy_eV_per_atom": -0.279, "band_gap_eV": 0.0, "magnetic_order": "none"}, "notes_on_the_results": {"notes": ["Relaxed VAl₃: space group I4/mmm, 4 atoms in the primitive cell, 14.54 Å³ per atom, 3.77 g/cm³", "Neighbours: V has 12 Al (4 at 2.65 and 8 at 2.79 Å) [cuboctahedron]. Al1 has 4 V at 2.65 Å and 8 Al at 2.79 Å [cuboctahedron]. Al2 has 8 Al (4 at 2.65 and 4 at 2.79 Å) and 4 V at 2.79 Å [cuboctahedron]. The shortest V–V distance is 3.75 Å.", "Formation energy: −0.279 eV per atom, from bcc V (space group Im-3m) and fcc Al (space group Fm-3m).", "Magnetism: no moments. No lower state came from starting with parallel or opposed spins.", "Band gap (vdW-DF-cx): none, as the valence and conduction bands overlap, by at least 0.16 eV. The density of states at the Fermi level, averaged over about 0.1 eV, is 0.21 per eV per atom."]}, "run_times": {"this_calculation": ["VASP, vdW-DF-cx single point, 11 runs (light settings): from 12 s (4 atoms, 400 k-points) to 66 s (8 atoms, 216 k-points, spin-polarised) on 16 vCPUs, summing to 5.2 min.", "The learned potential PET-OMat, finite-difference Hessian to precondition DFT's relaxation, 3 runs (4 atoms): 11 to 16 s each on 4 vCPUs (AMD EPYC), summing to 39 s.", "VASP, vdW-DF-cx relaxation, 3 runs (4 atoms, 3 steps): from 39 s (144 k-points) to 3.3 min (400 k-points) on 16 vCPUs (AMD EPYC), summing to 5.7 min.", "VASP, vdW-DF-cx single point with band energies (4 atoms, 864 k-points, bands at 792 k-points): 78 s on 16 vCPUs (AMD EPYC).", "Together these used 3.3 vCPU-hours."]}}